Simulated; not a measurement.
{"film": "amorphous In–Zn oxide (In:Zn = 1:3)", "defect": "an oxygen vacancy", "method": "Plane-wave PAW DFT in VASP 6.6.1, with the potentials In_d, Ga_d_GW, Zn, O and H, at 450 eV, in a periodic amorphous cell of about 72 metal atoms, made self-consistent at the one k-point (¼, ¼, ¼). Each run begins with a rough one in PBEsol, which in a charged cell gives a BRMIX warning, as it starts from neutral atoms. Every run is a single point at a structure that r²SCAN relaxed in our DFT code, in a cell that a learned potential had quenched. A defect's structure is a minimum from a search about one site. It needn't be the lowest there, nor its charge the stable one. The cell has one defect for about 100 O, and a uniform background cancels any charge. Its O are matched to the perfect film's by the least movement, which also names any vacant site, and a distance from the defect is from the nearest of that site and its H. r²SCAN and LAK are meta-GGAs, and HSE06 is a screened hybrid. A shift is a core electron's binding energy, as XPS sees it, less its element's mean in the perfect cell. An initial-state shift has no hole, and is that of the depth of r²SCAN's 1s level, for the metals too. A shift with the hole comes from the cost in total energy of taking an electron from one atom's O 1s, In 3d, Ga 2p or Zn 2p shell and out of the cell, while the valence electrons relax, without spin, and the atoms and the other core electrons are held. That cost less the 1s level's depth is set against its mean over eight O, or two atoms of that metal, drawn at random from the perfect cell, and the difference is added to the initial-state shift. A defect's cell is aligned with the perfect one on the levels of the half of the atoms that lie furthest from the defect. The atoms described are any hydroxyl's O, the nearest metal to any H on metal and, where electrons are trapped, the nearby metal or pair of metals whose spheres gain most s electrons in r²SCAN. Beside an H, those must also match the metals that hold the electrons in our DFT code. If that leaves no O or no metal, the most changed one is added, which is that within 4 Å whose 1s level the defect moves most, up or down. In, Ga and Zn count as bonded to O within 2.65, 2.35 and 2.5 Å, and to H within 2.45, 2.2 and 2.25, and H to O within 1.3.", "film's_making": "The film is modelled by 7 cubic, periodic and stoichiometric cells of 153 atoms, with no surface and no hydrogen of their own. A learned potential cooled each from a melt, at 30 K/ps from 1,900 to 700 K, at no pressure. Most compositions were cooled more slowly, but those like this one then tend to crystallise. 3 more of this film's cells were dropped for beginning to crystallise. r²SCAN relaxed the cells to zero pressure, though a cube keeps a shear stress of about 1 GPa, and aged them: it put a vacancy (neutral, and +2) or a proton at each O, or a hydride beside each metal atom, relaxed, undid that and relaxed again, and kept any form that was over 0.04 eV lower with no O–O or metal–metal bond. A wider search can still find lower ones. A sputtered or ALD film isn't made so, and its structure may differ.", "known_errors": "An initial-state shift can have the wrong sign beside a defect: in our first 450 or so defects, r²SCAN's hole added 0.4 to 1.0 eV at a hydroxyl, and took 0.3 to 1.0 eV from a metal with trapped electrons, 0.2 ± 0.1 from a hydride's metal and 0.1 ± 0.2 from an O beside a vacancy. Beside a charged defect that was alone, with no free carriers, the shifts would be roughly 0.2 eV higher for each positive charge and lower for each negative one, which can be 100% of them, and that isn't added. The few drawn atoms leave the zero of the shifts with a hole unsure by about 0.04 eV, or 8% of a shift of 0.5 eV. In five defects' cells, a cutoff of 600 eV or four k-points moved r²SCAN's shifts by at most 0.01 eV, or 2% of their mean size. Between gases, such shifts were within about 5% of those of PySCF with all electrons, though each metal had only two or three gases. No larger cell was tried, and no second code has repeated a film.", "lab_check": "Against hydroxyls' measured O 1s shifts in eight crystalline hydroxides and oxyhydroxides, r²SCAN's were 14% (0.16 eV) off on average, mostly too small, which passes our bar of 25%. LAK's and HSE06's were 12% off. In amorphous InGaZnO₄, ZnGa₂O₄ and ZnAl₂O₄, seven separations of O 1s from a metal's line, less the same in that metal's own oxide, were 92% (0.23 eV) off in r²SCAN, which misses that bar, though the sources themselves scatter by 0.1 to 0.3 eV. The shifts of metal–metal bonds in GaSe and InSe had the right sign and were 33% too small, but are too few for a test. No shift at a vacancy or a hydride was checked.", "series": "XPS shifts: oxygen vacancies in amorphous In–Zn oxide (In:Zn = 1:3)", "cell": {"name": "cell 4, site 100", "atoms_with_no_defect": "In18 Zn54 O81", "side_Å": 12.36, "film's_density_g/cm³": 6.03}, "charge": "0", "metals_about_the_vacant_site_in_the_perfect_film": "InZn3", "atoms_within_4_Å_of_the_defect_or_described_below,_by_their_numbers_in_this_cell,_xyz_in_Å": "the vacant site: 0.00 0.00 0.00; Zn 49: -1.66 -0.19 0.28; Zn 63: 0.31 -1.85 -0.01; In 10: 0.47 0.38 -2.12; Zn 18: 1.61 1.60 0.70; O 96: 1.61 -1.36 -1.57; O 120: 1.99 1.68 -1.23; O 84: -2.40 1.61 0.73; O 144: 0.81 1.42 2.50; O 108: -1.26 1.83 -2.21; Zn 36: -1.15 1.88 2.25; O 132: -0.17 -1.69 2.78; O 91: -3.01 -0.61 -1.15; O 131: -0.85 -3.20 -0.80; O 89: 1.75 -3.04 0.81; O 76: -2.80 -1.85 1.36; O 110: -0.68 -1.02 -3.41; Zn 64: -2.27 0.14 -2.83; Zn 52: 0.49 -0.15 3.61; O 123: 1.21 3.58 0.91; Zn 68: 3.64 0.46 -1.31; O 113: -2.29 0.54 3.15; Zn 39: 2.96 -2.54 -0.60; O 134: 3.58 1.35 1.16", "about_this_form": ["In r²SCAN this form's highest filled level lies over the conduction edge or within 0.3 eV of it, so in a larger cell the band may take its electrons."], "atoms": [{"line": "O 1s of atom 76", "is": "the most changed O within 4 Å", "neighbours_(and_how_many_O_each_metal_has)": "In at 2.13 Å (6 O), In at 2.15 Å (6 O), In at 2.16 Å (6 O), Zn at 2.28 Å (3 O)", "from_the_defect_Å": 3.62, "in_the_perfect_film": "Zn at 2.07 Å (4 O), In at 2.14 Å (6 O), In at 2.18 Å (6 O), In at 2.18 Å (6 O)", "moved_from_there_Å": 0.05, "initial-state_shift_in_r²SCAN_eV": -0.23, "of_which_the_change_from_the_perfect_film_eV": -0.25, "shift_with_the_hole_eV": {"r²SCAN": -0.37, "LAK": -0.37, "HSE06": -0.38}}, {"line": "Zn 2p of atom 49", "is": "a metal with a share of the trapped electrons", "neighbours": "O at 2.00, 2.01 and 2.28 Å; nearest metal Zn at 2.59 Å", "from_the_defect_Å": 1.69, "in_the_perfect_film": "O at 1.97, 1.98, 1.99 and 2.07 Å; nearest metal Zn at 2.85 Å", "moved_from_there_Å": 0.32, "s_electrons_gained_in_r²SCAN": 0.09, "initial-state_shift_in_r²SCAN_eV": 0.79, "of_which_the_change_from_the_perfect_film_eV": 0.66, "shift_with_the_hole_eV": {"r²SCAN": -0.05, "LAK": -0.07, "HSE06": -0.13}}], "other_atoms_within_4_Å": {"columns": "the atom (and its neighbours), its distance from the defect in Å, its initial-state shift in r²SCAN, and the change in that from the perfect film, in eV", "rows": ["Zn 63 (3 O, was 4 O) 1.88 0.36 0.51", "In 10 (5 O, was 6 O) 2.21 0.59 0.25", "Zn 18 (4 O, was 5 O) 2.38 0.60 0.38", "O 96 (InZn3) 2.63 -0.37 0.16", "O 120 (In2Zn2, was In3Zn2) 2.88 0.39 0.24", "O 84 (InZn3) 2.98 0.30 0.09", "O 144 (InZn4) 2.99 0.57 0.24", "O 108 (In2Zn2) 3.13 0.21 0.13", "Zn 36 (4 O) 3.15 0.42 0.00", "O 132 (InZn2) 3.26 -0.50 0.00", "O 91 (In2Zn2) 3.28 -0.21 -0.07", "O 131 (In2Zn2) 3.41 -0.17 -0.15", "O 89 (InZn3) 3.59 -0.05 -0.09", "O 110 (In3Zn) 3.62 0.24 -0.06", "Zn 64 (4 O) 3.62 -0.12 0.01", "Zn 52 (4 O) 3.65 0.16 0.07", "O 123 (In2Zn2) 3.88 0.16 0.03", "Zn 68 (4 O) 3.89 -0.12 0.12", "O 113 (InZn3) 3.94 0.09 -0.06", "Zn 39 (4 O) 3.95 -0.17 0.00", "O 134 (InZn3) 4.00 0.19 0.01"]}, "initial-state_shifts_in_r²SCAN_of_the_cell's_80_O": {"mean_change_from_the_perfect_film_of_the_14_within_4_Å_eV": 0.02, "greatest_eV": {"here": 0.68, "at_the_same_sites_in_the_perfect_film": 0.7}, "number_over_+0.8_eV": {"here": 0, "at_the_same_sites_in_the_perfect_film": 0}}, "mean_seconds_for_one_hole_on_16_vCPUs,_with_the_last_two_starting_from_r²SCAN's_orbitals": {"the start in PBEsol": 172, "r²SCAN": 276, "LAK": 462, "HSE06": 1930}, "run_times": ["r²SCAN ground state, with core levels and field gradients, in VASP, 2 runs (152 to 153 atoms): 346 to 417 s each on 16 vCPUs (AMD EPYC).", "single points with a core hole in r²SCAN, then LAK, then HSE06, in VASP, 2 runs (152 atoms): 2,312 to 3,373 s each on 16 vCPUs (AMD EPYC, Intel Xeon).", "LAK ground state, with core levels and field gradients, in VASP (152 atoms): 526 s on 16 vCPUs (AMD EPYC).", "HSE06 ground state, with core levels and field gradients, in VASP (152 atoms): 2,518 s on 16 vCPUs (AMD EPYC)."]}